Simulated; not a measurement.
{"property": "adsorption energy", "adsorbate": "XeF2", "adsorbate_name": "xenon difluoride", "adsorbate_formula": "F2Xe", "surface": "bare rutile TiO₂(110)", "series": ["Adsorption of fluorinating gases on bare rutile TiO₂(110), changing the gas", "Adsorption of XeF2 on rutile TiO₂(110), changing how the surface is ended"], "definition": "The energy of the slab with one adsorbate, less those of the relaxed clean slab and the free adsorbate, so that a negative one means binding. It has no zero-point, thermal or spin–orbit term.", "method": "Plane-wave PAW DFT, with a dipole correction and Gaussian smearing of 0.01 eV, extrapolated to none. r²SCAN+rVV10 relaxed the slabs at a cutoff of 570 eV with a shifted 2×2 mesh. rev-vdW-DF2, RPBE-D3, HSE06-D3 and ωB97M-V are self-consistent single points on those structures, at 510 eV (570 for ωB97M-V). D3 is the dftd3 library's, with zero damping for RPBE and Becke–Johnson damping for HSE06. The free adsorbate is in a box, at Γ. The DFT code's cutoffs are the middle of a smooth edge, and its single points have its search for lower electronic states. The slab's runs have no spin, and that with the adsorbate was tested for a magnetic state.", "slab": "The slab was cut from the bulk crystal, with 3 trilayers, of which the lowest is held. Its back has split water, which stands in for the crystal below. Its cell has 78 O, 12 H and 36 Ti, and one adsorbate on one side, which is 0.87 per nm².", "search": "The learned potential PET-MAD with D3 proposed poses from 80 starts and 24 further moves, and a second search proposed other sites for a product. DFT took a few steps in 12 trials, and went on to relax 6. The search was for the whole molecule, and didn't look for its reactions, whose products may lie much lower. Starts were put in contact, so a barrier may lie between the gas and a structure here.", "known_errors": "Against 25 measured energies of small molecules on bare MgO, TiO₂ and ZnO, r²SCAN+rVV10 passed our check. It missed them by 0.12 eV on average (20% of their mean), always binding too strongly, and changes between like cases by 0.08 eV (23%). The other methods' errors in the energies were 9% in rev-vdW-DF2, 17% in RPBE-D3, 24% in HSE06-D3 and 19% in ωB97M-V. None of those adsorbates had F or Xe, so this case counts as unchecked. In 76 adsorptions of molecules on silicon and, less often, its oxide and nitride, mostly weak ones, the mean differences from our values corrected to CCSD(T) were 8% (0.05 eV) for r²SCAN+rVV10, 10% for rev-vdW-DF2, 12% for ωB97M-V, 15% for RPBE-D3 and 17% for HSE06-D3. In 70 random cases, two searches that were at least as thorough as this one differed by over 0.05 eV in five (by up to 1.2 eV, or about 50%), and in a sixth only one of them found a minimum with the molecule whole. So a lower structure is missed in a few per cent or more. In 25 cases, 1.3 to 2 times the area moved the energy by 0.02 eV on average (1%), and 0.19 at most. In 27 cases on nine crystalline faces, a slab half as thick again moved it by 0.01 eV on average (1%) and 0.08 at most, but on rutile TiO₂(110) the thickness moved it by up to 0.3 eV (12%).", "notes": ["Binding on this face swings with the number of layers. On the bare slab, split water is bound about 0.1 eV (8%) more strongly than the mean for six and seven layers, and NH₃ within 2% of it. The slab's highest filled level lies in its lower half, about 0.3 eV inside the upper half's gap."], "adsorption_energy_eV": {"r²SCAN+rVV10": -0.96, "rev-vdW-DF2": -0.76, "RPBE-D3": -0.62, "HSE06-D3": -0.95, "ωB97M-V": -1.01}, "agreement": "The 5 functionals agree on the sign. They span 0.39 eV, or 41% of r²SCAN+rVV10's value.", "lower_product_from_another_start": {"about": "So in r²SCAN+rVV10 the whole adsorbate is at best metastable. The barrier to this wasn't calculated and may be high, and other products may lie lower.", "mesh": "This state may have a partly filled band, so it and the clean slab also had single points with a shifted 4×4 mesh. Those move its energy in r²SCAN+rVV10 only by 0.01 eV (1% of the first value), and the first mesh's values are kept.", "binding": "It is split into Xe (bonded to the surface's Ti) and 2 × F (bonded to the surface's Ti). Within the adsorbate 2 Xe–F bonds opened.", "energy_from_the_same_zero_eV": {"r²SCAN+rVV10": -1.92, "rev-vdW-DF2": -1.88, "RPBE-D3": -1.8, "HSE06-D3": -0.46, "ωB97M-V": null}, "why_null": {"ωB97M-V": "This state may have a partly filled band, which a hybrid with full exchange at long range doesn't suit."}}, "log10_of_the_desorption_rate_per_s": {"about": "Only an estimate, which takes the binding energy for the barrier. Its prefactor of 1e16 per second is assumed, and could be off by two or three powers of ten. Each 0.1 eV of error in the energy is about another, and r²SCAN+rVV10 mostly binds too strongly, so the true rate is probably higher, and may lie outside the range. A reaction may come first.", "150 °C": {"r²SCAN+rVV10": 5, "range_over_the_functionals": [4, 9]}, "300 °C": {"r²SCAN+rVV10": 8, "range_over_the_functionals": [7, 11]}}, "in_r²SCAN+rVV10": {"geometry": {"about": "A bond here is a distance within 0.4 Å of the sum of two covalent radii, or 0.3 Å with H.", "binding": "1 of its F is bonded to 1 Ti of the surface.", "bonds_to_the_surface": {"adsorbate F (which had bonds to 1 Xe) to surface Ti (which had bonds to 5 O)": {"ang": [2.14], "bond_index_ICOBI": [0.23]}}, "height_of_its_lowest_F_over_the_outermost_O_ang": 0.8, "its_most_changed_bonds_free_and_adsorbed_ang": {"Xe–F": [[1.993, 2.088], [1.993, 1.952]]}, "largest_move_in_the_slab_but_for_H_ang": {"Ti": 0.1}, "shortest_distance_to_its_periodic_images_ang": 8.32}, "parts_of_the_energy_eV": {"straining_the_slab": 0.16, "straining_the_adsorbate": 0.08, "joining_the_two_in_those_shapes": -1.2}, "rVV10's_term_within_the_whole_eV": -0.26, "bader_charges_e": {"net_on_the_adsorbate's_atoms": 0.04, "at_its_closest_bonds_before_and_after": {"adsorbate F (which had bonds to 1 Xe)": [-0.6, -0.66], "surface Ti (which had bonds to 5 O)": [2.33, 2.37]}}, "dipole_of_the_free_adsorbate_debye": 0.0, "shift_of_the_vacuum_level_on_adsorption_eV": -0.55, "vibrations": {"about": "Harmonic and unscaled. The slab is fixed but for atoms bonded to the adsorbate (unless 6.5 or more times as heavy as their partner), so some modes are partly the slab's. The zero-point change is with all of it fixed. The adsorbed list has only modes with over 12% of their kinetic energy on the adsorbate. Modes against the surface are rough, and those under 100 cm⁻¹ aren't listed.", "free_per_cm": [549, 508, 209, 208], "adsorbed_per_cm": [564, 452, 345, 277, 265, 210, 133], "change_of_zero_point_energy_on_adsorption_eV": 0.02}, "structure": {"about": "In Å, from the slab's nearest atom, with z along the outward normal.", "cell_ang": [[10.972, 0.0, 0.0], [3.312, 10.46, 0.0], [0.0, 0.0, 31.0]], "adsorbate": ["Xe 1.61 -0.04 3.46", "F 0.00 -0.08 2.14", "F 3.07 0.04 4.76"], "nearest_atoms_of_the_slab": ["Ti 0.00 0.00 0.00", "O -0.49 -1.88 0.14", "O -1.93 0.11 0.19", "O 1.94 -0.09 0.18", "O 0.49 1.88 0.20", "O 1.89 -2.57 1.33", "O -1.90 2.61 1.34", "O 4.27 -0.86 1.34", "Ti -2.39 -1.73 -0.11", "Ti 2.38 1.76 -0.13"]}}, "orbital_levels_from_the_vacuum_eV": {"about": "A thin slab's edges differ from a thick crystal's, and may be those of either face. An empty level within 1.2 eV of the vacuum is left out.", "r²SCAN+rVV10": {"clean_slab_over_the_whole_zone": {"highest_filled": -7.53, "lowest_empty": -5.3}, "free_adsorbate": {"highest_filled": -8.55, "lowest_empty": -3.85}, "clean_slab_on_the_mesh": {"highest_filled": -7.59, "lowest_empty": -5.22}, "with_the_adsorbate_on_the_mesh": {"highest_filled": -7.04, "lowest_empty": -4.96, "shares_of_those_on_the_adsorbate": [0.0, 0.89]}}, "HSE06": {"clean_slab_over_the_whole_zone": {"highest_filled": -8.26, "lowest_empty": -4.88}, "free_adsorbate": {"highest_filled": -9.5, "lowest_empty": -3.48}, "clean_slab_on_the_mesh": {"highest_filled": -8.33, "lowest_empty": -4.82}, "with_the_adsorbate_on_the_mesh": {"highest_filled": -7.76, "lowest_empty": -4.54, "shares_of_those_on_the_adsorbate": [0.0, 0.89]}}}, "runs_below": "They are those on the slab with its adsorbate, and any that ran out of memory. The references' had like inputs, and are left out with their warnings. The first steps were stopped after six on purpose, which the DFT code can call a failure.", "run_times": ["search for poses with the learned potential PET-MAD-S 1.6.0 and D3 (129 atoms): 1,224 s on 16 vCPUs (AMD EPYC).", "r²SCAN+rVV10 first steps from several poses in the DFT code, 4 runs (129 atoms): 480 to 1,495 s each on 8 vCPUs (AMD EPYC, Intel Xeon).", "r²SCAN+rVV10 relaxation, 6 runs (129 atoms): 168 to 443 s each on 8 vCPUs (AMD EPYC, Intel Xeon).", "relaxations with a learned potential, and not DFT (129 atoms): 29 s on one shared H100.", "r²SCAN+rVV10 forces at displaced structures, for vibrations, in the DFT code (129 atoms): 1,847 s on 8 vCPUs (AMD EPYC).", "r²SCAN+rVV10 single point, 3 runs (129 atoms): 469 to 954 s each on 16 vCPUs (Intel Xeon).", "rev-vdW-DF2 and RPBE single points, 2 runs (129 atoms): 136 to 196 s each on 8 vCPUs (AMD EPYC, Intel Xeon).", "HSE06 single point, 2 runs (129 atoms): 2,539 to 3,344 s each on 16 vCPUs (Intel Xeon).", "run in the DFT code that needed more memory, 2 runs: 2,834 to 8,720 s each on 16 vCPUs (AMD EPYC, Intel Xeon).", "ωB97M-V single point, 2 runs (129 atoms): 1,611 to 11,932 s each on 32 vCPUs (AMD EPYC, Intel Xeon)."]}